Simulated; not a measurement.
{"what": "The least recoil energy that knocks H off a surface, as in sputtering and in the ion step of plasma atomic layer etching", "surface": "bare Si(100), with buckled dimers (p(2×2)), then modified (added HCl: 6 in the cell, or 5.1 per nm²)", "kick": "It's given to the H atom, along the outward normal.", "series": "Other records change the material, its ending, the modifier, its coverage, the kicked atoms or the angle.", "method": "Born–Oppenheimer molecular dynamics in plane-wave PAW DFT, with r²SCAN in VASP, a cutoff of 400 eV and no dipole correction. It has a shifted 2×2 mesh, Gaussian smearing of 0.08 eV, whose free energy it follows, and the PAW files Cl, H and Si.", "search": "The kicked atoms are given one common velocity, and the rest start still, at 0 K. Velocity Verlet moves them on VASP's forces, with no thermostat and a time step that keeps each move under about 0.1 Å. As bonds stretch, the electrons are solved again from spin-polarised starts, and a lower state is taken. A trial near the threshold then goes back to about where that state became the lower. The energy that it still gains is added to the outward motion of the kicked atoms and their ligands. A trial ends once the leading atom has turned back, or has come clear, with whatever it carries, by 2.5 Å more than the covalent radii's sum and at least 4 Å, or by 0.8 Å less once it's over the whole slab and pulled by under 0.2 eV/Å. One that does neither in 1.6 ps or 700 steps, or that nears the slab's next image, counts as not leaving. One that is clear counts as leaving if it has energy to spare. That is its kinetic energy along the normal, less the binding that remains and the numerical drift of the total energy, of which a hot molecule, or one with atoms that weren't kicked, is charged only its rise's share. The binding comes from the slab and the fragment calculated apart, each neutral and as it stands. Kicks are tried until one that takes it off and one that doesn't lie within 6%. That assumes that a stronger kick never does less, which can fail where the atom runs into others or can take them with it. Where that seemed likely, a weaker kick was tried too.", "limits": "This is one site and one direction, and counts only the first flight. What leaves is taken to be neutral, and the electrons stay in their lowest state that was found. Their total spin is free to change, which a real flight may be too quick for, and would then cost more. There are no vibrations, which would spread the threshold, and no spin–orbit coupling, which would lower it for a heavy open-shell atom. It isn't the ion energy at which sputtering begins, since an ion passes on only part of its energy, and that has to be turned outwards.", "check_against_measurements": "Three thresholds in r²SCAN were checked against electron-beam damage. A threshold's largest part is the energy to free an atom, which was checked by 24 elements' cohesive energies, without zero-point or spin–orbit terms. In r²SCAN those are a mean of 0.36 eV (6%) off, and the differences between elements 0.51 eV (25%), of which 94% have the right sign. The three thresholds meet the marks that were set beforehand, but those differences miss theirs, of 20%, so a comparison between elemental solids is rough. Its bonds to other elements weren't checked.", "slab": "Cl₆H₂₂Si₅₆, over 118 Å². The slab was cut from the bulk crystal, with 7 atomic layers and an H-capped back. The lowest 2 layers and their H are held. Of the surface before its modification: The p(2×2) buckling stands in for the real face's closely related c(4×2). The modified layer is the lowest, in r²SCAN+rVV10 in our DFT code, of those that learned potentials proposed after 10,614 trial structures. A plasma leaves a layer that is less ordered, and often thicker. Its lattice is r²SCAN+rVV10's, from our DFT code. Its free atoms were relaxed in r²SCAN in VASP, to a largest force of 0.02 eV/Å.", "threshold_in_r²SCAN": {"eV": 3.83, "between_eV": [3.749, 3.906], "found": "as the middle of those two kicks, to within 2.1%", "the_H_leaves_just_above_it_as": "H", "ratio_to_the_frozen_removal_energy": 1.06}, "the_kicked_atoms": {"about": "In r²SCAN, before the kick. Bonds are judged by distance, up to 1.25 times the covalent radii's sum, but none is counted between a compound's cations, and only one for an H on a non-metal. Bader's charges scatter by about 0.1 e between like atoms, and divide a bond between the host's own atoms unreliably.", "kicked_mass_Da": 1.0, "depth_of_the_H_under_the_highest_atom_Å": 0.81, "bonds_to_the_rest_Å": {"H–Si": [1.48]}, "Bader_charges_e": {"the_kicked_H": -0.59, "mean_of_the_atoms_that_hold_it": {"Si": 1.39}}, "the_slab's_gap_on_these_k_points_eV": 1.68}, "frozen_removal_energy": {"about": "The energy to take the kicked atoms far away with every atom frozen, theirs and the slab's, as single points on the r²SCAN structure. The slab and the free atoms are each neutral, and each the lowest that a few starting spins led to. The other methods start from r²SCAN's electronic states, and only rVV10 has long-range dispersion. Nothing relaxes, so it's more than a desorption energy.", "eV": {"r²SCAN": 3.6, "r²SCAN+rVV10": 3.61, "PBEsol": 3.63, "RPBE": 3.43, "HSE06": 3.59}, "the_methods": "agree that it costs energy", "spread_eV": 0.19, "spread_%_of_r²SCAN's": 5.3, "moments_in_r²SCAN_μB": {"free H": 1, "the slab that is left": 1.0}}, "trials_in_r²SCAN": [{"kick_eV": 3.599, "outcome": "the H turned back", "after_fs": 21, "steps_calculated": 31, "highest_rise_Å": 1.71, "gained_by_changes_of_spin_state_eV": 0.01, "drift_of_the_total_energy_%_of_the_kick": -0.2}, {"kick_eV": 3.749, "outcome": "the H turned back", "after_fs": 26, "steps_calculated": 36, "highest_rise_Å": 1.93, "gained_by_changes_of_spin_state_eV": 0.01, "drift_of_the_total_energy_%_of_the_kick": -0.1}, {"kick_eV": 3.906, "outcome": "H leaves", "after_fs": 93, "steps_calculated": 79, "highest_rise_Å": 3.99, "kinetic_energy_along_the_normal_eV": 0.12, "binding_that_remains_eV": 0.01, "spare_eV": 0.12, "gained_by_changes_of_spin_state_eV": 0.01, "drift_of_the_total_energy_%_of_the_kick": -0.2}, {"kick_eV": 4.121, "outcome": "H leaves", "after_fs": 19, "steps_calculated": 34, "highest_rise_Å": 2.49, "kinetic_energy_along_the_normal_eV": 0.23, "binding_that_remains_eV": 0.09, "spare_eV": 0.14, "gained_by_changes_of_spin_state_eV": 0.01, "drift_of_the_total_energy_%_of_the_kick": 0.0}, {"kick_eV": 5.336, "outcome": "H leaves", "after_fs": 11, "steps_calculated": 28, "highest_rise_Å": 2.43, "kinetic_energy_along_the_normal_eV": 1.57, "binding_that_remains_eV": 0.09, "spare_eV": 1.48, "gained_by_changes_of_spin_state_eV": 0.03, "drift_of_the_total_energy_%_of_the_kick": 0.0}], "the_slowest_flight_that_left": {"about": "In r²SCAN, after the kick of 3.906 eV. The rise, the kinetic energy and the pull are along the normal, for the centre of mass of the kicked atoms with any ligands that hung on them, less any that have broken away. Their moment is that within the PAW spheres, which hold only part of it.", "columns": ["fs", "rise_Å", "kinetic_energy_eV", "the_cell's_potential_energy_eV", "pull_back_eV_per_Å", "moment_μB"], "rows": [[2.05, 0.53, 2.97, 0.92, 2.79, 0.0], [4.59, 1.05, 1.48, 2.26, 2.75, 0.0], [8.18, 1.52, 0.56, 3.03, 1.22, 0.3], [14.9, 2.01, 0.14, 3.41, 0.54, 0.35], [49.8, 2.51, 0.0, 3.63, -0.08, 0.38], [73.58, 3.06, 0.09, 3.66, -0.12, 0.38], [83.64, 3.52, 0.12, 3.62, -0.02, 0.38]], "hardest_pull_eV_per_Å": 2.94, "at_a_rise_of_Å": 0.71, "as_H_comes_clear": {"angle_from_the_normal_deg": 30, "kinetic_energy_of_its_sideways_motion_eV": 0.04, "kinetic_energy_of_the_slab_eV": 0.14, "largest_move_of_an_atom_of_the_slab_Å": 1.42}}, "least_energy_of_a_particle_that_could_give_the_kick": {"about": "By the kinematics of one elastic head-on collision, from the r²SCAN threshold. They hold only for one direct hit from behind the atom, as by an electron that has crossed a thin foil, and aren't thresholds for a plasma's ions.", "an_ion_eV": {"He": 5.95, "Ne": 21.1, "Ar": 39.9, "Kr": 81.5, "Xe": 127.0}, "an_electron_keV": 1.76}, "tests_of_the_method": {"The frozen removal energy in r²SCAN on a Γ-centred 3×3 mesh": {"eV": 3.6, "difference_eV": 0.0, "difference_%": 0.0}}, "structure": {"about": "In Å, with atoms counted from 0.", "cell": [[10.872, 0.0, 0.0], [0.0, 10.872, 0.0], [0.0, 0.0, 24.9]], "symbols": ["Si", "Si", "Si", "Si", "Si", "Si", "Si", "Si", "Si", "Si", "Si", "Si", "Si", "Si", "Si", "Si", "H", "H", "H", "H", "H", "H", "H", "H", "H", "H", "H", "H", "H", "H", "H", "H", "Si", "Si", "Si", "Si", "Si", "Si", "Si", "Si", "Si", "Si", "Si", "Si", "Si", "Si", "Si", "Si", "Si", "Si", "Si", "Si", "Si", "Si", "Si", "Si", "Si", "Si", "Si", "Si", "Si", "Si", "Si", "Si", "Si", "Si", "Si", "Si", "Si", "Si", "Si", "Si", "H", "Cl", "H", "H", "Cl", "Cl", "H", "Cl", "Cl", "H", "Cl", "H"], "positions": [[5.436, 5.436, 2.928], [8.154, 8.154, 2.928], [5.436, 0.0, 2.928], [8.154, 2.718, 2.928], [0.0, 5.436, 2.928], [2.718, 8.154, 2.928], [0.0, 0.0, 2.928], [2.718, 2.718, 2.928], [9.513, 6.795, 4.287], [1.359, 9.513, 4.287], [9.513, 1.359, 4.287], [1.359, 4.077, 4.287], [4.077, 6.795, 4.287], [6.795, 9.513, 4.287], [4.077, 1.359, 4.287], [6.795, 4.077, 4.287], [4.622, 4.638, 2.007], [6.25, 6.233, 2.007], [7.356, 7.339, 2.007], [8.951, 8.968, 2.007], [4.644, 10.056, 2.0], [6.227, 0.815, 2.0], [7.338, 1.927, 2.0], [8.969, 3.509, 2.0], [0.791, 6.251, 2.0], [10.08, 4.62, 2.0], [3.533, 8.945, 2.0], [1.903, 7.362, 2.0], [0.814, 0.798, 2.007], [10.057, 10.074, 2.007], [1.92, 1.904, 2.007], [3.515, 3.532, 2.007], [8.157, 5.423, 5.643], [0.012, 8.151, 5.641], [8.15, 0.013, 5.643], [10.864, 2.736, 5.647], [2.703, 5.439, 5.645], [5.423, 8.157, 5.641], [2.732, 10.87, 5.645], [5.442, 2.7, 5.646], [1.355, 6.798, 7.029], [4.08, 9.51, 7.028], [1.384, 1.389, 6.969], [4.051, 4.048, 6.969], [6.774, 6.772, 6.967], [9.533, 9.537, 6.967], [6.798, 1.356, 7.039], [9.509, 4.08, 7.039], [-0.017, 5.459, 8.408], [2.718, 8.154, 8.4], [0.042, 0.039, 8.304], [2.718, 2.718, 8.378], [5.393, 5.398, 8.303], [8.154, 8.154, 8.258], [5.452, 10.849, 8.408], [8.153, 2.718, 8.418], [4.105, 6.764, 9.71], [6.857, 9.454, 9.726], [4.062, 1.34, 9.733], [6.756, 4.126, 9.733], [9.449, 6.854, 9.727], [1.33, 9.544, 9.71], [9.55, 1.311, 9.734], [1.374, 4.095, 9.734], [2.649, 5.535, 11.072], [5.923, 7.652, 10.924], [2.767, -0.079, 11.074], [5.681, 2.466, 11.005], [7.64, 5.951, 10.942], [10.382, 8.657, 10.924], [8.665, 10.358, 10.942], [-0.253, 2.978, 11.003], [6.757, 1.457, 11.174], [8.07, 5.53, 12.916], [3.679, -1.025, 11.764], [2.015, 0.698, 12.084], [5.109, 2.932, 12.927], [5.452, 8.049, 12.896], [-1.33, 3.988, 11.151], [8.236, 10.778, 12.917], [0.296, 2.536, 12.938], [3.37, 4.789, 12.126], [10.851, 8.268, 12.899], [1.718, 6.501, 11.708]], "held_atoms": [0, 1, 2, 3, 4, 5, 6, 7, 8, 9, 10, 11, 12, 13, 14, 15, 16, 17, 18, 19, 20, 21, 22, 23, 24, 25, 26, 27, 28, 29, 30, 31], "kicked_atoms": [81], "direction_of_the_kick": [0, 0, 1], "moves_of_over_0.2_Å_by_the_end_of_the_trial_at_3.906_eV": {"H 81": [-3.18, 3.35, 3.99], "H 83": [0.8, -0.83, 0.82]}}, "run_times": ["r²SCAN relaxation in VASP (84 atoms): 362 s on 32 vCPUs (AMD EPYC).", "single point in VASP (r²SCAN), 7 runs (83 to 84 atoms): 121 to 429 s each on 32 vCPUs (AMD EPYC, Intel Xeon).", "single points of a free atom or molecule in VASP, in several spin states (r²SCAN) (1 atoms): 19 s on 16 vCPUs (Intel Xeon).", "a leg of a r²SCAN trajectory in VASP, 6 runs (84 atoms): 1,636 to 4,576 s each on 32 vCPUs (AMD EPYC, Intel Xeon).", "single points in VASP (r²SCAN, r²SCAN+rVV10, PBEsol, RPBE), 2 runs (83 to 84 atoms): 170 to 357 s each on 32 vCPUs (AMD EPYC, Intel Xeon).", "single points of a free atom or molecule in VASP, in several spin states (r²SCAN, r²SCAN+rVV10, PBEsol, RPBE) (1 atoms): 44 s on 16 vCPUs (Intel Xeon).", "r²SCAN single point in VASP, with Bader's charges by critic2 (84 atoms): 88 s on 32 vCPUs (AMD EPYC).", "single points in VASP (r²SCAN, HSE06), 2 runs (83 to 84 atoms): 894 to 1,328 s each on 32 vCPUs (AMD EPYC).", "single points of a free atom or molecule in VASP, in several spin states (r²SCAN, HSE06) (1 atoms): 64 s on 16 vCPUs (AMD EPYC)."]}